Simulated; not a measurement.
{"formula": "SiSe2", "space_group": "P2_1/c", "property": "relaxed structure and formation energy", "method": {"name": "r²SCAN+rVV10", "program": "dft", "known_error": "On layered crystals in our tests, it missed measured formation enthalpies by 0.08 eV per atom and volumes by 1.9% on average. Its competing phases and elements may have used any of our builds. Put on one zero, their energies agreed within 0.13 meV per atom in nine of ten, but about one magnetic run in fifty ended in another state."}, "notes": ["A learned potential took the relaxation's first steps, and DFT finished it. No distortion of lower symmetry was looked for, except any that an order of spins or orbitals brings, so the crystal may be unstable against one.", "The hull is built from a list of measured and predicted phases of these elements, in the same method. Most of those were relaxed by a learned potential and then loosely by DFT, which in a few left the potential's cell as it was.", "A label such as Se1 counts that element's sites, in the structure's order.", "A crystal with this formula and space group has been made, but this one began from another, predicted structure, and needn't have the same arrangement of atoms.", "The formation energy is relative to diamond Si and trigonal Se.", "The list of phases keeps few compounds that are far from stable, so others may well be bound, and the lowest mixture would then be lower.", "The gap in r²SCAN+rVV10 is typically 20 to 30% too narrow, by our tests."], "values": {"formation_energy_eV_per_atom": -0.504, "energy_above_hull_meV_per_atom": 0, "cohesive_energy_eV_per_atom": 3.91, "band_gap_eV": 2.52, "gap_is_direct": false, "least_direct_gap_eV": 2.75, "density_g_per_cm3": 3.87, "volume_Å3_per_atom": 26.58, "magnetic_order": "none", "dimensions_of_bonding": 2, "is_polar": false, "nearest_neighbours_Å": {"Si–Se": 2.28}, "neighbours": {"Si": "4 Se (1 at 2.28 and 3 at 2.29 Å) [SiSe₄ tetrahedron, angles 100 to 118°]", "Se1": "2 Si at 2.29 Å (80° apart)", "Se2": "2 Si at 2.28 and 2.29 Å (105° apart)"}, "shortest_distances_of_other_pairs_Å": {"Si–Si": 2.93}, "lowest_mixture_of_other_formulas": [{"formula": "Se", "share_of_atoms": 0.667}, {"formula": "Si", "share_of_atoms": 0.333}], "energy_above_that_mixture_meV_per_atom": -504}, "measured": ["Measured on SiSe2 (phase not stated): band gap 2.4 eV.", "Measured on SiSe2 (phase not stated): cohesive energy 3.61 eV per atom (heats of formation).", "Measured on SiSe2 (Ibam): density 3.65 g/cm³.", "Measured on SiSe2 (phase not stated): density 3.665 g/cm³.", "Measured on SiSe2 (phase not stated): formation enthalpy -177.6 kJ/mol, or -0.6136 eV/atom (single crystal, 298.15 K, fluorine combustion calorimetry).", "Measured on SiSe2 (phase not stated): formation enthalpy -177.6 kJ/mol (single crystal, 298.15 K, fluorine combustion calorimetry).", "Measured on SiSe2 (Ibam): volume 28.25 Å³/atom (diffraction)."], "structure": {"cell": {"a": 6.453, "b": 8.231, "c": 6.161, "beta": 102.83}, "sites": [["Si", "4e", 0.1232, 0.1351, 0.1182], ["Se", "4e", 0.236, 0.6093, 0.509], ["Se", "4e", 0.2567, 0.1354, 0.4944]], "relaxed_in": "r²SCAN+rVV10", "before_relaxation": {"source": "a guess, made by putting other elements into another crystal's structure, and relaxing or resizing it with learned potentials", "space_group": "P2_1/c", "cell": {"a": 6.838, "b": 8.353, "c": 6.174, "beta": 103.67}, "sites": [["Si", "4e", 0.1154, 0.1354, 0.1178], ["Se", "4e", 0.2244, 0.6065, 0.5162], ["Se", "4e", 0.243, 0.1384, 0.4956]]}}, "notes_on_the_results": {"notes": ["Through its 4 Se, Si shares an edge with 1 Si, and corners with 2 Si (Si–Se–Si 105°).", "The strongest bonds, judged by their lengths, form layers, and the shortest contact between those is Se–Se at 3.84 Å.", "Another structure of this formula, one built by analogy with a form of GeSe₂, in space group I-42d, whose strongest bonds, judged by their lengths, form a three-dimensional network, lies 4 meV per atom above the crystal, which counts as a tie, and its volume is about 4% smaller.", "Another structure of this formula, a measured one (COD 2107125) in space group Ibam, whose strongest bonds, judged by their lengths, form chains, lies 15 meV per atom above the crystal.", "No moments survive from a start with parallel spins.", "The band gap is indirect, from a point near k = (0.34, 0.38, 0.38) to a point near k = (0.46, 0.01, −0.3). The least direct gap lies at a point near k = (0.47, 0.17, −0.36). Here k is in the reciprocal axes of the conventional cell."]}, "run_times": {"relaxation_and_ground_state": ["The learned potential PET-MAD, first guess at the structure, which DFT may not use (12 atoms): 19 s on 4 vCPUs (AMD EPYC).", "r²SCAN+rVV10 single point (12 atoms, 36 k-points, spin-polarised): 14 s on 4 vCPUs (AMD EPYC).", "r²SCAN+rVV10 relaxation, 2 runs (12 atoms): 10 s (126 k-points, 2 steps) and 22 s (36 k-points, 8 steps) on 16 vCPUs (AMD EPYC).", "r²SCAN+rVV10 single point with band energies, 3 runs (12 atoms, 36 k-points): from 9 s (bands at 87 k-points) to 12 s (bands at 65 k-points) on 16 vCPUs (AMD EPYC), summing to 30 s.", "Together these used 19 vCPU-minutes."]}}